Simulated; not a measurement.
{"material": "amorphous Ge₄₀S₆₀", "family": "infrared chalcogenide glasses", "design": {"base": "S", "second": "Ge", "second_percent": 40, "third": null, "third_percent": 0, "fourth": null, "fourth_percent": 0}, "nominal_atomic_percent": {"Ge": 40.0, "S": 60.0}, "method": "One cell of this glass, which learned potentials quenched from the melt and DFT then relaxed. One cell's values scatter about the glass's. The melts were cooled under a load, which was chosen to bring six trial glasses near their measured densities. So fast a quench leaves more disorder than a real glass has, and the composition may really crystallise or unmix. VASP then calculated the cells in r²SCAN+rVV10 at one k-point, without spin. A cell counts as relaxed if no force is over 0.15 eV/Å. A learned potential proposes how the ions follow a strain or a field, and directions in which it slides are pinned. That can leave one cell's modulus a fifth too high. The moduli are Voigt's averages, an upper bound. Neighbours are counted within 0.4 Å of the sum of their covalent radii but not across four-membered rings, and their means are over the atoms. The mean bond length averages each kind of bond's median. The formation energy is from the elements' crystals and molecules, whose runs had their own cutoff and k-meshes, with no correction. The electrons' responses are plain r²SCAN's. The spectrum is of independent electrons on a finer mesh, with the empty bands raised by HSE06's shift. Tauc's line is fitted where α is 100,000 to 400,000 per cm. The index is at 1550 nm, from that spectrum alone. The index leaves out the defects' absorption, below the Tauc gap or under 0.25 eV in r²SCAN. A nearly gapless cell's index can be a fifth from the others'.", "check_against_measurements": {"summary": "Against measurements on chalcogenide films and glasses, this method's mean error, and its root-mean-square error in a change, were: density 3% low and 4% (32 cases, and 1 with no value); Young's modulus 14% low and 20% (32 cases); index 7% high and 11% (18 cases); dielectric constant κ 4% high and 24% (8 cases, and 2 with no value); Tauc gap 22% low and 29% (27 cases). Over amorphous materials of all sorts, they were 1% high and 2% for 50 bond lengths, and 1% high and 13% for 53 coordination numbers. Between like materials the Tauc gap did no better than predicting no change. There were too few cases to judge dielectric constant κ. No formation energy or thermal conductivity was compared.", "properties": {"density": {"bar": "met", "least_change_taken_as_resolved": "10%"}, "Young's modulus": {"bar": "missed, with an error in a change of 20%, against a bar of 13% and 44% for predicting no change", "least_change_taken_as_resolved": "22%"}, "refractive index": {"bar": "missed, with an error in a change of 11%, against a bar of 3.5% and 22% for predicting no change", "least_change_taken_as_resolved": "13%"}, "mean bond length": {"bar": "missed, with an error in a change of 2.7% among films, against a bar of 2% and 22% for predicting no change", "least_change_taken_as_resolved": "4%"}, "mean coordination number": {"bar": "missed, with an error in a change of 13% (15% among films), against a bar of 10% and 69% for predicting no change", "least_change_taken_as_resolved": "17%"}}, "failed": {"Tauc gap, between like materials": "an error in a change of 29%, against a bar of 9% and 24% for predicting no change"}}, "atoms_in_the_cell": {"Ge": 40, "S": 60}, "density_g_per_cm3": 3.056, "mean_coordination": 2.76, "mean_bond_length_angstrom": 2.274, "formation_energy_ev_per_atom": -0.237, "failures": ["It gave no elastic constants. They came out unstable, which this method's noise can cause."], "structure_from_the_learned_potential": {"cubic_cell_side_angstrom": 13.71, "positions_angstrom": {"Ge": [[5.462, 2.871, 3.868], [2.588, 2.047, 5.4], [4.606, 5.153, 3.037], [5.251, 7.773, 5.421], [0.647, 3.155, 0.113], [8.154, 10.603, 8.078], [8.37, 2.308, 4.094], [11.877, 9.019, 0.469], [11.716, 11.34, 1.163], [0.76, 2.471, 3.772], [6.524, 4.176, 13.065], [3.024, 4.372, 11.744], [3.83, 10.334, 4.603], [13.397, 8.597, 9.26], [13.669, 6.023, 10.731], [9.103, 10.985, 2.502], [8.797, 3.581, 8.838], [2.097, 0.289, 1.106], [4.821, 9.332, 8.498], [0.07, 7.733, 2.826], [10.423, 7.949, 2.127], [10.592, 4.287, 11.752], [13.107, 11.89, 8.32], [2.984, 10.52, 12.084], [13.581, 1.46, 7.241], [12.687, 13.577, 1.452], [10.837, 2.874, 1.668], [1.413, 5.12, 6.731], [12.045, 3.999, 5.818], [5.411, 12.308, 12.332], [4.387, 6.918, 13.137], [7.113, 9.62, 11.159], [8.254, 0.729, 7.928], [2.123, 10.24, 1.841], [4.908, 2.196, 13.265], [2.503, 10.18, 7.878], [2.521, 6.853, 3.022], [10.272, 12.045, 6.217], [8.671, 13.589, 4.829], [9.32, 7.314, 12.814]], "S": [[6.0, 11.154, 7.974], [11.149, 11.127, 3.367], [3.436, 8.362, 1.59], [6.946, 2.199, 2.328], [0.827, 8.061, 11.113], [0.602, 13.666, 2.995], [2.393, 5.646, 13.415], [1.332, 11.298, 0.129], [2.817, 11.526, 6.12], [7.013, 13.542, 6.328], [9.227, 10.031, 6.211], [7.395, 1.697, 9.623], [2.227, 2.757, 1.861], [7.438, 8.499, 13.062], [1.946, 0.726, 7.09], [13.459, 3.612, 7.802], [5.054, 8.845, 10.632], [6.943, 3.259, 5.518], [12.536, 1.683, 5.218], [12.345, 6.624, 9.019], [5.727, 5.678, 1.049], [12.606, 0.297, 8.904], [7.578, 12.376, 3.291], [4.236, 1.044, 4.289], [10.786, 3.036, 10.004], [1.495, 11.703, 9.147], [3.137, 2.109, 11.932], [0.353, 4.713, 4.637], [3.379, 3.933, 6.24], [3.01, 8.093, 4.995], [7.366, 11.818, 11.312], [9.886, 3.853, 3.461], [4.879, 10.571, 13.55], [0.054, 0.773, 13.435], [12.468, 5.273, 12.477], [11.969, 10.325, 9.456], [12.534, 11.772, 6.15], [10.986, 8.666, 12.184], [5.961, 0.326, 13.662], [11.796, 7.232, 3.772], [1.581, 4.586, 10.063], [3.654, 12.6, 11.097], [0.574, 9.86, 3.419], [8.555, 9.002, 9.556], [0.951, 8.645, 7.419], [9.519, 12.475, 8.466], [8.965, 5.773, 11.261], [9.652, 6.181, 0.986], [3.608, 11.586, 2.823], [5.421, 7.36, 7.583], [10.78, 0.735, 2.246], [13.706, 7.791, 0.601], [9.936, 2.802, 13.351], [6.231, 6.308, 4.171], [9.734, 2.124, 7.108], [8.497, 8.866, 2.816], [9.597, 11.538, 0.404], [5.95, 9.781, 4.789], [12.9, 3.634, 1.935], [5.109, 5.099, 11.344]]}}, "structure_relaxed_by_dft": {"cubic_cell_side_angstrom": 13.793, "positions_angstrom": {"Ge": [[5.772, 3.087, 3.739], [2.633, 2.304, 5.233], [4.742, 5.342, 3.135], [5.292, 7.833, 5.486], [1.151, 2.759, 13.512], [8.187, 10.689, 8.155], [8.65, 2.292, 4.04], [11.829, 8.993, 0.616], [11.784, 11.347, 1.253], [0.421, 2.645, 3.982], [6.385, 4.19, 13.204], [3.171, 4.609, 11.54], [3.692, 10.235, 4.626], [13.454, 8.776, 9.409], [0.067, 6.217, 10.773], [9.067, 11.108, 2.484], [8.954, 3.565, 8.891], [2.216, 13.453, 0.915], [4.847, 9.502, 8.582], [13.609, 7.775, 3.206], [10.234, 8.039, 2.212], [10.866, 4.351, 11.828], [13.203, 11.996, 8.353], [3.131, 10.404, 12.289], [13.731, 1.488, 7.276], [12.935, 13.529, 1.405], [11.328, 2.858, 1.74], [1.119, 5.219, 6.817], [11.804, 3.894, 6.035], [5.394, 12.46, 12.493], [4.159, 7.087, 13.432], [7.134, 9.718, 11.248], [8.264, 0.73, 7.959], [1.922, 10.064, 1.914], [4.542, 2.36, 13.396], [2.517, 10.306, 7.942], [2.185, 6.521, 3.211], [10.302, 12.118, 6.313], [8.795, 13.664, 4.86], [9.349, 7.335, 12.903]], "S": [[6.049, 11.308, 8.039], [11.078, 11.197, 3.439], [3.124, 8.112, 1.739], [7.253, 2.156, 2.292], [0.706, 8.298, 11.325], [0.766, 13.718, 2.896], [2.331, 5.531, 13.376], [1.215, 11.07, 0.118], [2.71, 11.528, 6.092], [7.059, 13.699, 6.306], [9.25, 10.109, 6.284], [7.409, 1.764, 9.619], [2.911, 2.241, 1.232], [7.431, 8.481, 13.081], [1.997, 0.84, 6.839], [13.506, 3.573, 7.969], [5.086, 8.927, 10.709], [7.284, 3.335, 5.439], [12.538, 1.628, 5.279], [12.407, 6.798, 9.151], [5.704, 5.85, 1.04], [12.753, 0.33, 8.929], [7.592, 12.508, 3.342], [4.352, 1.324, 4.269], [10.872, 2.961, 10.159], [1.521, 11.92, 9.131], [3.1, 2.338, 11.585], [13.675, 4.782, 4.78], [3.155, 4.238, 6.134], [3.021, 8.028, 5.077], [7.329, 11.926, 11.416], [10.295, 3.819, 3.521], [4.985, 10.712, 13.764], [0.226, 0.397, 13.338], [12.869, 5.134, 12.455], [12.052, 10.523, 9.589], [12.564, 11.84, 6.205], [11.048, 8.669, 12.347], [5.969, 0.593, 13.452], [11.453, 7.455, 3.979], [1.876, 5.246, 9.82], [3.544, 12.566, 11.327], [0.352, 10.033, 3.466], [8.608, 9.121, 9.654], [0.968, 8.729, 7.592], [9.542, 12.557, 8.532], [9.206, 5.778, 11.321], [9.565, 6.232, 1.032], [3.527, 11.391, 2.769], [5.472, 7.543, 7.683], [11.046, 0.716, 2.17], [13.521, 7.635, 0.916], [10.414, 2.874, 13.51], [6.415, 6.301, 4.46], [9.878, 2.02, 7.212], [8.301, 9.038, 2.75], [9.68, 11.643, 0.409], [5.86, 9.886, 4.863], [13.531, 3.399, 1.881], [5.284, 5.226, 11.342]]}}, "run_times": ["melt and quench on a learned NEP in LAMMPS, and an anneal on PET-MAD-S 1.6, 6 runs (100 atoms): 980 to 1,193 s each on 4 vCPUs (AMD EPYC).", "r²SCAN+rVV10 relaxation in VASP, 6 runs (100 atoms): 338 to 1,505 s each on 16 vCPUs (AMD EPYC, Intel Xeon).", "r²SCAN response to a field in VASP, 4 runs (100 atoms): 1,315 to 2,049 s each on 16 vCPUs (AMD EPYC, Intel Xeon).", "r²SCAN+rVV10 force constants in VASP, 4 runs (100 atoms): 537 to 907 s each on 16 vCPUs (AMD EPYC, Intel Xeon).", "r²SCAN+rVV10 elastic constants in VASP, 5 runs (100 atoms): 734 to 1,054 s each on 16 vCPUs (AMD EPYC, Intel Xeon).", "HSE06 levels in VASP, 4 runs (100 atoms): 111 to 272 s each on 16 vCPUs (AMD EPYC).", "r²SCAN optical spectrum in VASP, 4 runs (100 atoms): 460 to 781 s each on 16 vCPUs (AMD EPYC, Intel Xeon).", "r²SCAN+rVV10 elastic constants in VASP, with no result: 1,300 s on 16 vCPUs (AMD EPYC)."]}